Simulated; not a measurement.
{"formula": "AgCd2InS4", "space_group": "Cm", "property": "surface energy and band edges", "of": {"face": "(0 0 1)", "terminations": ["half a plane of Ag, with Cd at 0.62 Å beneath it as cut", "half a plane of Ag, with S at 1.41 Å beneath it as cut"]}, "method": {"name": "r²SCAN+rVV10 on a slab", "program": "dft"}, "notes": ["The cut leaves half of one plane on each side, and a face that ends in a whole plane can have very different values.", "The cut breaks 6.5 Ag–S (2.51 to 2.60 Å) and 3.2 Cd–S (2.58 Å) bonds per nm², for the two new faces together.", "The slab's two sides differ, so its energy and stress are their means, and any pair of numbers is in the order of the terminations.", "The slab is bare and stoichiometric. A learned potential (PET-OMat) chose its cut.", "The remaining notes are on the crystal's structure and ground state.", "r²SCAN+rVV10 puts Cu's and Ag's filled d levels too high, so such a compound's gap is typically 0.6 to 1.1 eV too narrow, and can close."], "caution": "Some of these results are doubtful; see the notes after them.", "values": {"mean_surface_energy_J_per_m2": null, "ionisation_energy_eV": null, "electron_affinity_eV": null}, "structure": {"cell": {"a": 15.053, "b": 4.11, "c": 7.151, "beta": 116.96}, "sites": [["Ag", "2a", 0, 0, 0], ["Cd", "2a", 0.2413, 0, 0.5728], ["Cd", "2a", 0.7507, 0, 0.0965], ["In", "2a", 0.4919, 0, 0.5238], ["S", "2a", 0.1868, 0, 0.1893], ["S", "2a", 0.4279, 0, 0.7795], ["S", "2a", 0.6784, 0, 0.6935], ["S", "2a", 0.9433, 0, 0.2934]], "relaxed_in": "r²SCAN+rVV10", "starting_structure": "a calculated one from the Materials Project", "slab": {"atoms": 48, "thickness_A": 19.1, "surface_cell": {"a": 7.8, "b": 8.22, "gamma": 105.3}}}, "ground_state": {"method": "r²SCAN+rVV10", "program": "dft", "energy_above_hull_meV_per_atom": 27, "magnetic_order": "none"}, "notes_on_the_results": {"notes": ["As cut, the slab seems to have an electric field inside, from a polar cut or from charge that passes between its sides, and it wasn't relaxed. Another termination of this face needn't have one. Such a field tilts a slab's levels, and makes its energy depend on its thickness. So its figures are unreliable, and none is given as a value."], "on_the_method": {"known_error": "None applies, since it gives no value."}}, "run_times": {"this_property": ["The learned potential PET-OMat, first guess at the structure, which DFT may not use (8 atoms): 9 s on 4 vCPUs (Intel Xeon).", "The learned potential PET-OMat, screening and relaxations of candidate slabs, 5 runs (at most 128 atoms): from 54 s (1 face) to 5.2 min (14 faces) on 16 vCPUs, summing to 10 min.", "r²SCAN+rVV10 single point, 19 runs: from 16 s (16 atoms, 96 k-points) to 3.9 min (64 atoms, 49 k-points, cell with vacuum) on 16 vCPUs, summing to 23 min.", "r²SCAN+rVV10 single point (16 atoms, 16 k-points, cell with vacuum): 18 s on 4 vCPUs (AMD EPYC).", "r²SCAN+rVV10 single point, 2 runs (8 atoms): 29 s (168 k-points) and 40 s (160 k-points) on 4 vCPUs (Intel Xeon).", "r²SCAN+rVV10 single point, 3 runs: from 15 s (16 atoms, 28 k-points, cell with vacuum) to 18 s (16 atoms, 96 k-points) on 16 vCPUs (AMD EPYC), summing to 48 s.", "r²SCAN+rVV10 relaxation in a fixed cell (16 atoms, 18 k-points, cell with vacuum, 5 steps): 61 s on 4 vCPUs (AMD EPYC).", "r²SCAN+rVV10 relaxation in a fixed cell, 3 runs (cell with vacuum): from 28 s (24 atoms, 18 k-points, 5 steps) to 81 s (64 atoms, 8 k-points, 6 steps) on 16 vCPUs (AMD EPYC), summing to 2.8 min.", "r²SCAN+rVV10 single point with band energies, 2 runs (cell with vacuum): 50 s (24 atoms, 28 k-points, bands at 32 k-points) and 2.4 min (64 atoms, 12 k-points, bands at 17 k-points) on 16 vCPUs (AMD EPYC).", "r²SCAN+rVV10 single point with band energies, 2 runs (8 atoms, bands at 1 k-point): 13 s (80 k-points) and 15 s (108 k-points) on 4 vCPUs (AMD EPYC).", "HSE06 single point, 3 runs: from 23 s (8 atoms, 80 k-points) to 3.3 min (40 atoms, 6 k-points, cell with vacuum) on 16 vCPUs (AMD EPYC), summing to 4.5 min.", "Together these used 12 vCPU-hours.", "These runs were for 7 cuts of its faces together."]}}